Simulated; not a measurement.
{"formula": "Ga5Al2", "space_group": "P4/mbm", "property": "Bader charges", "method": {"name": "r²SCAN, with Bader's analysis of the density", "program": "our DFT code", "known_error": "In our tests on over 100 crystals, our DFT code's and VASP's mean charges of an element differed by 0.01 e in the median, and by about 0.3 e at most, in perchlorates, where our DFT code's match a calculation with all the electrons."}, "notes": ["Sites are numbered by element in the order of the structure's list, and are given only where an element's atoms differ by 0.05 e or more.", "A Bader charge is not an oxidation state: in a salt it's usually smaller, and in an alloy it also counts how the atoms share the space.", "Our own script averages the atoms' charges, and gives any maximum of the density on a bond between two like atoms of a non-metal or metalloid to those atoms.", "Electrons between the atoms, as in an electride, count as an atom's unless the density has a maximum there."], "structure": {"cell": {"a": 9.339, "c": 2.791}, "sites": [["Ga", "2c", 0, 0.5, 0.5], ["Ga", "8j", 0.0609, 0.2045, 0.5], ["Al", "4g", 0.1817, 0.6817, 0]], "relaxed_in": "r²SCAN", "starting_structure": "a calculated one from the Open Quantum Materials Database"}, "values": {"mean_charges_e": {"Ga": -0.31, "Al": 0.78}, "charges_of_unlike_sites_e": {"Ga1": -0.41, "Ga2": -0.29}, "mean_basin_volumes_Å3": {"Ga": 19.4, "Al": 12.4}}, "ground_state": {"method": "r²SCAN", "program": "our DFT code", "energy_above_hull_meV_per_atom": 94, "magnetic_order": "none"}, "run_times": {"this_property": ["Our DFT code, r²SCAN single point with Bader charges (14 atoms, 352 k-points): 49 s on 4 vCPUs (Intel Xeon)."]}}